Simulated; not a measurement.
{"formula": "In2O3", "space_group": "Ia-3", "property": "the electronic and static permittivities, Born charges and optical vibrations at Γ", "method": {"name": "the dielectric response, starting from the crystal as relaxed in r²SCAN+rVV10", "program": "our DFT code", "run_in": "r²SCAN+rVV10", "as_run": ["Our DFT code calculated the response to a field by perturbation theory in r²SCAN, and the vibrations at Γ from displacements in r²SCAN+rVV10, for the relaxed crystal."], "by_quantity": ["birefringence: r²SCAN, of the electrons alone, at long wavelengths; in size", "electronic permittivity: r²SCAN", "refractive index: r²SCAN, of the electrons alone, at long wavelengths"], "in_general": "Perturbation theory gives the electronic permittivity and, except in most magnets, the Born charges. Where it can't take the ground state's functional, another stands in. Harmonic vibrations give the ions' part. Against measurements, r²SCAN's electronic permittivity was typically 5% off (HSE06's 2%), at worst 31% high or 66% low, and the top frequency 3%. Across 120 crystals, r²SCAN's static permittivity was typically 4% off below 20, and 21% above. Our DFT code gives the electrons' response and force constants. A repeat uses VASP. Our own scripts take slopes where runs give only forces or Berry phases, impose symmetry and sum rules, find the modes, and apply Gonze and Lee's formulas."}, "notes": ["Our DFT code calculated the response to a field by perturbation theory in r²SCAN, and the vibrations at Γ from displacements in r²SCAN+rVV10, for the relaxed crystal."], "structure": {"cell": {"a": 10.129}, "sites": [["In", "8a", 0, 0, 0], ["In", "24d", 0.2839, 0, 0.25], ["O", "48e", 0.0954, 0.1405, 0.6318]], "relaxed_in": "r²SCAN+rVV10", "starting_structure": "a measured one from the Crystallography Open Database"}, "values": {"electronic_permittivity": "4.3 (in r²SCAN)", "static_permittivity": 10.3, "refractive_index": "2.073 (in r²SCAN)", "birefringence": "0 (in r²SCAN)", "lowest_optical_vibration_at_Γ_in_cm⁻¹": 97, "highest_vibration_at_Γ_without_the_longitudinal_shift_in_cm⁻¹": 627, "highest_vibration_at_Γ_with_the_longitudinal_shift_in_cm⁻¹": 627}, "notes_on_the_results": {"notes": ["Electronic permittivity ε∞, with the ions held: 4.30. Well below the gap and above the vibrations, the mean gives a refractive index of 2.073.", "Born charges in e, as means over directions: In1 +3.25 (principal values +2.64, +3.56 and +3.56), In2 +3.26 (principal values +3.01, +3.20 and +3.57), O −2.17 (principal values −2.49, −2.03 and −1.99).", "Static permittivity, with the ions free and the cell held: 10.3. Of the 6.04 that the ions add to the mean, 2.38 comes from the vibration at 365 cm⁻¹ (kinetic energy 90% O and 10% In), 1.49 from that at 329 cm⁻¹ (86% O and 14% In) and 1.20 from that at 410 cm⁻¹ (92% O). The lowest vibration that adds 0.1 or more is at 217 cm⁻¹ (92% In), and adds 0.16. The polar vibrations' mean frequency, weighted by what each adds and taken over inverse squares, is 353 cm⁻¹. That leaves out those under 217 cm⁻¹, which together add only 0.07.", "Optical vibrations at Γ, without the longitudinal shift, run from 97 to 627 cm⁻¹, and number 117. The lowest one's kinetic energy is 95% In, and the highest one's 97% O. With the field that a long polar wave brings, the polar vibrations reach 623 cm⁻¹ at most, so the highest frequency is still the 627 of one that isn't polar."]}, "run_times": {"this_calculation": ["Our DFT code, r²SCAN+rVV10 finite-difference Γ-point phonons with their ground state (40 atoms, 3×3×3 k-mesh): 33 s on one H100 GPU.", "Our DFT code, r²SCAN DFPT permittivity and Born charges with their ground state (40 atoms, 3×3×3 k-mesh, 6×6×6 k-mesh for the field's response in a reduced basis): 86 s on one H100 GPU.", "Together these used 2.0 min of an H100."]}}